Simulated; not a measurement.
{"formula": "CsCdBr3", "space_group": "P6_3/mmc", "property": "spontaneous polarisation and its reversal", "method": {"name": "the symmetry of the structure as r²SCAN+rVV10 relaxed it, within 0.03 Å", "program": "dft", "known_error": "A shallow polar well can be lost in this method, as that of SbSI, a real ferroelectric, was in our tests."}, "notes": ["The remaining notes are on the crystal's structure and ground state.", "The gap of a halide in r²SCAN+rVV10 is typically 25 to 35% too narrow, by our tests."], "values": {"spontaneous_polarisation_μC_per_cm2": 0}, "structure": {"cell": {"a": 7.637, "c": 6.656}, "sites": [["Cs", "2c", "1/3", "2/3", 0.25], ["Cd", "2a", 0, 0, 0], ["Br", "6h", 0.8321, 0.6642, 0.25]], "relaxed_in": "r²SCAN+rVV10", "starting_structure": "a measured one from the Crystallography Open Database"}, "ground_state": {"method": "r²SCAN+rVV10", "program": "dft", "energy_above_hull_meV_per_atom": 0, "magnetic_order": "none"}, "notes_on_the_results": {"notes": ["The polar starting structure relaxes into one that isn't polar, and so has nothing to reverse.", "The remaining notes are on the crystal's structure and ground state.", "The crystal's relaxation began in space group P6_3mc with 10 atoms in the primitive cell, and ended within 0.03 Å of the higher symmetry of space group P6_3/mmc."]}}